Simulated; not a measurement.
{"formula": "YFeGe2O7", "space_group": "C2/m", "property": "orbital make-up of the electronic states", "method": {"name": "r²SCAN+U (U = 2.5 eV on Fe), with Löwdin's projections of the states", "program": "our DFT code", "known_error": "In our tests on eleven compounds of Cr to Ni, VASP's U, which acts on other orbitals than our DFT code's, gave the d states 1 to 9 points more of the valence edge, in one made the lowest empty state another band's, and moved the d states' centre up by up to 0.4 eV and the anion's p down by up to 0.6 in the five where those were compared, while another choice of orbitals often changes a share by 10 to 60% of itself."}, "notes": ["Our DFT code projects the states on free atoms' orbitals, made orthogonal by Löwdin's method, and our own script averages over energy, so counts and shares are approximate.", "A shell's centre is the mean energy of the middle 80% of its filled states, over all its element's atoms, and its marks are the means around their 10% and 90% points. Its count includes its share of the bonds, so a formally empty shell has one too.", "What a shell has below the lowest energy that is counted, as in the 2s bands of N, O and F, is left out, so its count can be short.", "Energies are from the valence-band top, and states are counted down to −12 eV, or −17 for Ge 4s. A shell may have gaps between its marks, so its centre is a mean and needn't be a level. Weight in a distant band can pull a mark far out, and the centre too.", "The U lowers the filled states of the shell that it acts on and raises the empty ones, so these figures depend on its size.", "The shares of the highest filled and the lowest empty state are means over any states that are degenerate with them. Those within 0.3 eV can differ, since a flatter band nearby can outweigh that state.", "The rest of the states lies in shells that aren't named, such as most elements' outer s, or in no orbital, as between the atoms. Most metals' empty p shells aren't projected on, so their neighbours' counts and shares take in part of that weight.", "The d shell of Y is wide enough to take in part of the neighbours' states, so its weight in the filled states can be too high.", "The remaining notes are on the crystal's structure and ground state.", "In our tests on oxides, the gap in r²SCAN with a U missed measured ones by 0.5 eV on average, and was about as often too wide as too narrow.", "r²SCAN+U can choose the wrong magnetic order, or give one to a crystal that really has none."], "structure": {"cell": {"a": 10.761, "b": 8.515, "c": 6.712, "beta": 117.64}, "sites": [["Y", "4g", 0, 0.2112, 0], ["Fe", "4h", 0, 0.3029, 0.5], ["Ge", "4i", 0.2211, 0, 0.516], ["Ge", "4i", 0.3006, 0, 0.0707], ["O", "4i", 0.1303, 0, 0.0297], ["O", "4i", 0.3167, 0, 0.8142], ["O", "4i", 0.3682, 0, 0.4648], ["O", "8j", 0.1122, 0.3217, 0.8297], ["O", "8j", 0.1125, 0.1649, 0.4036]], "relaxed_in": "r²SCAN+U (U = 2.5 eV on Fe)", "starting_structure": "a measured one from the Crystallography Open Database"}, "values": {"filled_shells": {"Y 4d": {"electrons_per_atom": 1.1, "centre_eV": -2.89, "lower_mark_eV": -5.4, "upper_mark_eV": -1.2}, "Fe 3d": {"electrons_per_atom": 5.6, "centre_eV": -5.4, "lower_mark_eV": -6.7, "upper_mark_eV": -1.6}, "Ge 4s": {"electrons_per_atom": 0.5, "centre_eV": -7.15, "lower_mark_eV": -8.2, "upper_mark_eV": -4.6}, "Ge 4p": {"electrons_per_atom": 0.9, "centre_eV": -4.11, "lower_mark_eV": -6.0, "upper_mark_eV": -2.3}, "O 2p": {"electrons_per_atom": 5.0, "centre_eV": -2.42, "lower_mark_eV": -5.6, "upper_mark_eV": -0.6}}, "shares_within_0.3_eV_of_the_valence_band_top_percent": {"O 2p": 83, "Fe 3d": 12, "Y 4d": 1, "Ge 4p": 1, "the rest": 3}, "shares_within_0.3_eV_of_the_conduction_band_bottom_percent": {"Fe 3d": 90, "O 2p": 7, "Ge 4s": 1, "Ge 4p": 1, "the rest": 1}, "shares_of_the_highest_filled_state_percent": {"O 2p": 80, "Fe 3d": 15, "Y 4d": 1, "Ge 4p": 1, "the rest": 3}, "shares_of_the_lowest_empty_state_percent": {"Fe 3d": 90, "O 2p": 6, "Ge 4s": 1, "Ge 4p": 1, "Y 4d": 1, "the rest": 1}}, "ground_state": {"method": "r²SCAN+U", "program": "our DFT code", "energy_above_hull_meV_per_atom": 24, "magnetic_order": "antiferromagnetic"}, "notes_on_the_results": {"notes": ["The remaining notes are on the crystal's structure and ground state.", "The crystal's relaxation began in space group P2_1/m with 44 atoms in the primitive cell, and ended within 0.03 Å of the higher symmetry of space group C2/m."]}, "run_times": {"this_property": ["Our DFT code, r²SCAN+U single point with density of states (88 atoms, 3×3×3 k-mesh, 210-point k-mesh for the density of states, spin-polarised): 12 min on 16 vCPUs (AMD EPYC)."]}}